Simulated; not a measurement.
{"material": "amorphous SiO₂/largely crystalline HfO₂ with an oxide layer of 50% Tm and 50% Y", "family": "dipole layers between amorphous silica and largely crystalline hafnia", "design": {"dopant": "Y", "codopant": "Tm", "share": 50}, "added_cations_1e14_per_cm2": {"Tm": 3.63, "Y": 3.63}, "method": "Learned potentials made this structure. NEP89 quenched the two films, and PET-MAD relaxed them, and then, with every mass set to 25 u, melted the middle of the stack at 5000 K, held it at 3200 K for 4.5 ps, cooled it to 1400 K in 9 ps and then to 100 K, and relaxed it. r²SCAN in our DFT code at 500 eV (PAW, Γ point, dipole correction) then relaxed it for up to 12 steps, towards 0.12 eV/Å. Atoms tagged 0 stayed where the potentials put them, and those tagged 2 moved as one body. The undoped stacks' and crystalline oxides' values were calculated beforehand in our DFT code, with the same PAW files. A threshold shift is the vacuum step of a blank, which is the same stack with a layer of HfO₂, less this stack's. The learned potential is poor for open 4f shells, so it melted Lu in place of Tm, and only the DFT relaxation tells the two apart. There Tm is trivalent, with its 4f electrons held in the core, so their levels are left out of the gap.", "check_against_measurements": "This method missed its check: for six elements, differences between mean shifts were 0.32 V off, where 0.25 was allowed and predicting no change gives 0.44. That supports a large change's direction, and not its size. The other quantities are unchecked. No measured shift was compared for Tm. Measured with Y alone, in other stacks: −0.14 V for 0.1 nm of its oxide, and −0.22 V for 0.7 nm (Zheng et al., IEEE Transactions on Electron Devices, 2022).", "limits": "There is no silicon channel, gate metal or fixed charge, and the layer was put at the interface by hand. The potentials have no explicit long-range electrostatics. PET-MAD's energies favour large dipoles more than r²SCAN's do, so it probably exaggerates differences between layers. The slab's free faces can set its gap. The melt's height is fixed by an assumed volume for each oxide, which the added thickness mostly repeats.", "note": "This is one small glass. Its step scatters from glass to glass by 0.6 to 1.2 V, depending on the layer, so only the mean of many is a prediction. A state's shares are as our DFT code divides it among the atoms, and another division would give other shares.", "caution": "Some of these results are doubtful; see the notes after them.", "zero_of_the_shifts": "The blank only adds HfO₂ to HfO₂, which should shift nothing, yet its vacuum step lies 0.26 ± 0.05 V from that of the stack with no layer, for an unknown cause. So the zero of these shifts is unsure by about that much, and those from the blank were mostly more negative than the measured ones.", "threshold_shift_of_all_cells_V": {"mean": -0.305, "standard_error": 0.077, "cells": 127, "mean_from_the_stack_with_no_layer": -0.043}, "r2SCAN": {"vacuum_step_hafnia_less_silica_eV": -0.529, "slab_gap_eV": 4.423, "highest_filled_state_shares": {"Si": 0.0, "O": 0.95, "Hf": 0.05, "Tm": 0.0, "Y": 0.0}, "lowest_empty_state_shares": {"Si": 0.04, "O": 0.55, "Hf": 0.23, "Tm": 0.1, "Y": 0.07}, "threshold_shift_V": -0.844, "largest_force_left_eV_per_angstrom": 0.093, "dopants": {"Tm": {"effective_coordination_number": 5.16, "oxygen_bond_angstrom": 2.214, "share_of_its_oxygens_on_Si": 0.44, "share_of_its_oxygens_on_Hf": 0.56}, "Y": {"effective_coordination_number": 5.12, "oxygen_bond_angstrom": 2.257, "share_of_its_oxygens_on_Si": 0.53, "share_of_its_oxygens_on_Hf": 0.53}}, "Si_O_Si_bridges": 41, "oxygens_on_one_Si": 14, "O_O_bonds": 0}, "structure_from_the_learned_potentials": {"cell_angstrom": [10.5, 10.5, 29.0], "elements": "Si Si Si O Si O Si O O O O Si Si Si Si O O Si O Si Si O O Si O Si O O Si O O Si O Si O Si Si O Si Si Si O O O O O O O O Si O O O O Si O O O O O O O O O O O O O O O O O O Hf Hf O O O O O O O O O Hf O O O O O O O O Hf O O O Hf O Hf O O Hf O Hf Hf Hf O O O Hf O O Hf Hf O O Hf O O Hf Hf O O O Hf Hf O O Hf Hf O Hf O O O O Hf Hf O O Hf O O O O Tm O O O Tm Y O Tm Y O Y O Y O O O Tm O", "tags": "10111100011101110101110110100110100001000111000001010100100100000101011121111211211122212221211122121122112222222211222211212111121121211212122111111111111111111111", "positions_angstrom": [[5.52, 7.858, 11.121], [4.583, 10.281, 6.222], [3.483, 6.752, 13.232], [7.638, 2.343, 12.171], [2.59, 1.858, 16.207], [8.219, 4.042, 10.218], [7.96, 3.932, 8.607], [3.571, 0.845, 5.464], [2.392, 4.998, 7.726], [5.906, 1.422, 15.482], [5.757, 6.982, 9.768], [8.521, 8.129, 12.039], [2.43, 1.911, 5.981], [3.914, 0.151, 11.281], [4.676, 2.818, 10.618], [3.053, 0.607, 9.94], [4.439, 0.126, 7.825], [2.411, 4.876, 11.092], [9.932, 1.533, 7.48], [7.285, 3.748, 11.547], [9.968, 10.448, 10.774], [4.93, 6.962, 12.412], [4.771, 2.489, 9.002], [5.034, 0.216, 16.03], [5.742, 3.927, 11.074], [3.667, 1.329, 8.626], [2.953, 5.949, 9.952], [2.744, 3.464, 5.552], [8.448, 7.494, 6.778], [0.241, 1.04, 11.614], [4.626, 9.196, 10.963], [3.612, 7.319, 6.509], [8.829, 7.362, 13.408], [7.721, 10.218, 6.04], [0.664, 5.128, 5.86], [2.115, 6.365, 8.557], [6.062, 6.389, 8.247], [9.056, 9.689, 11.961], [2.249, 4.91, 6.101], [8.604, 1.15, 8.334], [9.87, 1.815, 5.876], [3.2, 3.425, 10.977], [0.162, 9.261, 9.905], [9.214, 7.304, 10.788], [9.361, 3.34, 5.539], [0.924, 1.578, 5.411], [7.606, 2.42, 8.149], [9.434, 7.773, 8.056], [8.337, 8.736, 5.738], [10.115, 7.774, 9.496], [4.711, 6.505, 7.387], [4.985, 1.406, 11.372], [7.852, 10.403, 7.653], [3.375, 0.404, 15.95], [9.651, 4.77, 6.282], [9.295, 4.494, 7.855], [0.721, 6.66, 9.279], [6.132, 10.405, 5.695], [3.072, 6.178, 5.452], [4.037, 6.294, 14.734], [4.128, 8.732, 5.922], [7.008, 7.414, 7.472], [8.808, 6.131, 5.948], [6.715, 4.896, 8.237], [2.352, 7.602, 7.518], [8.821, 1.493, 15.683], [8.712, 0.802, 5.297], [3.031, 0.202, 12.586], [2.51, 1.845, 7.608], [8.928, 0.756, 9.837], [8.022, 3.866, 16.543], [0.852, 4.64, 11.233], [8.96, 1.638, 23.63], [4.253, 6.867, 19.167], [10.143, 10.446, 16.078], [10.044, 5.435, 14.834], [2.417, 9.913, 18.796], [8.93, 3.389, 21.675], [7.25, 6.656, 15.975], [10.349, 3.658, 18.028], [1.275, 8.624, 23.703], [4.938, 8.609, 20.048], [9.893, 6.916, 17.952], [4.987, 5.136, 20.071], [5.084, 5.126, 22.16], [8.963, 8.63, 23.639], [8.927, 10.378, 21.683], [2.833, 5.446, 12.579], [6.204, 3.38, 21.863], [3.714, 1.631, 23.642], [8.933, 6.888, 21.674], [4.687, 1.632, 19.989], [0.96, 6.883, 21.874], [4.187, 3.482, 19.274], [2.362, 4.157, 19.383], [8.029, 1.595, 18.668], [3.716, 8.622, 23.63], [7.674, 6.88, 23.256], [3.431, 2.734, 17.275], [10.34, 5.134, 22.161], [10.085, 1.641, 20.139], [8.546, 9.203, 16.053], [7.668, 3.384, 23.256], [3.681, 6.86, 21.682], [8.529, 6.893, 19.502], [0.94, 8.61, 18.482], [10.34, 8.629, 22.173], [3.674, 10.383, 21.685], [3.675, 3.371, 21.676], [3.714, 5.117, 23.636], [10.34, 1.632, 22.168], [1.273, 1.632, 23.698], [1.27, 5.132, 23.694], [7.671, 10.382, 23.264], [4.198, 10.301, 19.371], [1.037, 1.594, 16.418], [0.952, 3.382, 21.877], [2.425, 10.378, 23.273], [6.524, 8.627, 23.687], [0.953, 10.379, 21.89], [9.12, 3.355, 19.525], [3.61, 4.511, 15.94], [6.519, 5.131, 23.685], [10.153, 8.591, 20.061], [8.96, 5.138, 23.627], [6.546, 5.091, 17.416], [7.175, 2.121, 16.898], [0.298, 0.172, 14.213], [0.926, 8.638, 16.374], [2.423, 6.874, 23.267], [1.073, 5.233, 18.491], [4.364, 5.274, 17.664], [5.083, 1.631, 22.166], [7.87, 4.945, 19.069], [6.521, 1.637, 23.689], [10.155, 5.218, 20.065], [10.256, 10.271, 18.105], [5.092, 8.626, 22.163], [8.959, 10.464, 19.57], [6.199, 10.381, 21.879], [1.757, 5.055, 16.551], [2.424, 3.378, 23.264], [6.206, 6.876, 21.865], [7.812, 8.865, 19.017], [6.948, 8.264, 11.742], [5.459, 0.084, 17.645], [1.571, 1.535, 13.185], [2.739, 2.812, 14.864], [10.271, 2.966, 13.623], [5.257, 9.271, 15.373], [6.559, 8.504, 17.177], [8.942, 1.237, 13.365], [6.478, 6.833, 18.545], [9.421, 7.242, 15.693], [10.193, 3.528, 15.831], [5.928, 3.237, 18.042], [3.106, 8.448, 15.639], [5.635, 4.47, 15.476], [9.883, 5.053, 12.744], [7.586, 4.922, 12.654], [2.599, 8.008, 13.556], [2.166, 6.996, 18.903], [6.358, 5.923, 14.168], [4.302, 8.011, 17.485]]}, "structure_after_r2SCAN": {"cell_angstrom": [10.5, 10.5, 29.0], "elements": "Si Si Si O Si O Si O O O O Si Si Si Si O O Si O Si Si O O Si O Si O O Si O O Si O Si O Si Si O Si Si Si O O O O O O O O Si O O O O Si O O O O O O O O O O O O O O O O O O Hf Hf O O O O O O O O O Hf O O O O O O O O Hf O O O Hf O Hf O O Hf O Hf Hf Hf O O O Hf O O Hf Hf O O Hf O O Hf Hf O O O Hf Hf O O Hf Hf O Hf O O O O Hf Hf O O Hf O O O O Tm O O O Tm Y O Tm Y O Y O Y O O O Tm O", "tags": "10111100011101110101110110100110100001000111000001010100100100000101011121111211211122212221211122121122112222222211222211212111121121211212122111111111111111111111", "positions_angstrom": [[5.688, 7.99, 11.001], [4.583, 10.281, 6.222], [3.84, 6.849, 13.143], [7.824, 2.447, 12.216], [3.382, 2.046, 15.786], [8.312, 4.053, 10.189], [7.96, 3.932, 8.607], [3.571, 0.845, 5.464], [2.392, 4.998, 7.726], [6.905, 1.445, 15.059], [5.822, 6.999, 9.739], [8.624, 8.312, 11.959], [2.43, 1.911, 5.981], [4.018, 0.171, 11.266], [4.792, 2.802, 10.61], [3.102, 0.639, 9.969], [4.439, 0.126, 7.825], [2.641, 4.928, 11.084], [9.932, 1.533, 7.48], [7.394, 3.8, 11.536], [10.096, 10.551, 10.686], [5.266, 7.094, 12.32], [4.771, 2.489, 9.002], [5.878, 0.349, 15.634], [5.864, 3.912, 11.029], [3.667, 1.329, 8.626], [3.055, 5.987, 9.892], [2.744, 3.464, 5.552], [8.448, 7.494, 6.778], [0.543, 1.148, 11.271], [4.674, 9.225, 10.859], [3.612, 7.319, 6.509], [8.726, 7.554, 13.364], [7.721, 10.218, 6.04], [0.664, 5.128, 5.86], [2.115, 6.365, 8.557], [6.062, 6.389, 8.247], [9.266, 9.822, 11.948], [2.249, 4.91, 6.101], [8.604, 1.15, 8.334], [9.87, 1.815, 5.876], [3.343, 3.432, 11.026], [0.212, 9.327, 9.789], [9.346, 7.383, 10.811], [9.361, 3.34, 5.539], [0.924, 1.578, 5.411], [7.606, 2.42, 8.149], [9.434, 7.773, 8.056], [8.337, 8.736, 5.738], [10.171, 7.83, 9.466], [4.711, 6.505, 7.387], [5.135, 1.385, 11.323], [7.852, 10.403, 7.653], [4.244, 0.627, 15.569], [9.651, 4.77, 6.282], [9.295, 4.494, 7.855], [0.745, 6.671, 9.298], [6.132, 10.405, 5.695], [3.072, 6.178, 5.452], [4.535, 6.492, 14.611], [4.128, 8.732, 5.922], [7.008, 7.414, 7.472], [8.808, 6.131, 5.948], [6.715, 4.896, 8.237], [2.352, 7.602, 7.518], [9.526, 1.656, 15.78], [8.712, 0.802, 5.297], [3.206, 0.251, 12.611], [2.51, 1.845, 7.608], [8.923, 0.778, 9.839], [8.648, 3.987, 16.412], [1.093, 4.668, 11.216], [9.752, 1.826, 23.365], [4.965, 7.05, 18.96], [10.826, 10.572, 15.828], [10.486, 5.585, 14.517], [3.146, 10.118, 18.526], [9.721, 3.576, 21.41], [7.912, 6.827, 15.905], [11.067, 3.803, 17.793], [2.067, 8.812, 23.438], [5.681, 8.826, 19.788], [10.581, 7.092, 17.686], [5.708, 5.296, 19.824], [5.876, 5.314, 21.894], [9.755, 8.818, 23.374], [9.719, 10.565, 21.418], [3.171, 5.55, 12.505], [6.996, 3.567, 21.598], [4.506, 1.818, 23.376], [9.724, 7.076, 21.409], [5.425, 1.79, 19.719], [1.751, 7.07, 21.609], [4.836, 3.654, 19.08], [3.031, 4.359, 19.153], [8.673, 1.79, 18.587], [4.507, 8.809, 23.365], [8.465, 7.067, 22.991], [4.048, 2.874, 17.016], [11.132, 5.322, 21.896], [10.854, 1.828, 19.872], [9.198, 9.368, 15.845], [8.46, 3.572, 22.991], [4.472, 7.048, 21.416], [9.26, 7.05, 19.279], [1.673, 8.813, 18.227], [11.132, 8.817, 21.907], [4.466, 10.571, 21.42], [4.467, 3.558, 21.411], [4.505, 5.305, 23.371], [11.132, 1.82, 21.903], [2.065, 1.82, 23.433], [2.062, 5.32, 23.428], [8.463, 10.569, 22.999], [4.938, 10.484, 19.07], [1.817, 1.682, 15.77], [1.744, 3.57, 21.612], [3.216, 10.565, 23.008], [7.316, 8.815, 23.422], [1.745, 10.567, 21.625], [9.841, 3.526, 19.29], [4.248, 4.703, 15.747], [7.311, 5.318, 23.42], [10.924, 8.784, 19.808], [9.752, 5.326, 23.361], [7.195, 5.265, 17.243], [7.808, 2.235, 16.82], [0.437, 0.291, 13.876], [1.638, 8.862, 16.13], [3.215, 7.061, 23.001], [1.768, 5.43, 18.22], [5.002, 5.48, 17.482], [5.875, 1.819, 21.9], [8.581, 5.124, 18.855], [7.313, 1.824, 23.424], [10.881, 5.419, 19.801], [10.99, 10.49, 17.864], [5.883, 8.813, 21.898], [9.712, 10.653, 19.339], [6.991, 10.568, 21.614], [2.335, 5.214, 16.268], [3.216, 3.566, 22.999], [6.997, 7.064, 21.6], [8.568, 9.04, 18.792], [7.118, 8.56, 11.45], [6.279, 0.347, 17.272], [1.693, 1.69, 12.902], [3.57, 3.096, 14.549], [10.445, 3.016, 13.504], [6.026, 9.361, 15.058], [7.274, 8.672, 17.021], [8.945, 1.304, 13.562], [7.135, 7.013, 18.392], [10.002, 7.381, 15.491], [10.796, 3.706, 15.634], [6.537, 3.4, 17.828], [3.792, 8.692, 15.429], [6.265, 4.741, 15.32], [10.017, 4.968, 12.555], [7.726, 5.052, 12.527], [2.972, 8.107, 13.483], [2.874, 7.191, 18.625], [6.852, 6.319, 14.044], [5.025, 8.29, 17.287]]}, "notes_on_the_results": {"known_limit": "Where our DFT code holds a lanthanide's 4f shell in the core, it uses pslibrary's PAW files with an added f projector. That projector was set by agreement with VASP, so a repeat in VASP isn't wholly independent. "}, "run_times": ["melt and quench of 2 cells with the learned potential PET-MAD, 64 runs (164 atoms): 2,358 to 5,002 s each on 4 vCPUs (AMD EPYC, Intel Xeon).", "r²SCAN relaxation in our DFT code, 128 runs (164 atoms): 153 to 1,364 s each on 16 vCPUs (AMD EPYC, Intel Xeon).", "HSE06 single point in our DFT code, 4 runs (164 atoms): 832 to 1,126 s each on 16 vCPUs (AMD EPYC, Intel Xeon)."]}